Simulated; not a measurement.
{"formula": "TiNiRh4Zn2", "space_group": "P4/mmm", "property": "plasma frequency and Fermi velocity", "method": {"name": "r²SCAN", "program": "The DFT code and BoltzTraP2 26.3.1", "known_error": "In our tests on 28 metals, its plasma frequencies missed the measured ones by 13% in the median and were mostly too high, most of all in the magnets Fe and FeSn, at 1.7 and 2.6 times the measured."}, "notes": ["BoltzTraP2 interpolated the bands from 450 irreducible k-points. The sums over the Fermi surface are at 300 K, without spin–orbit coupling. The plasma frequency is Drude's, unscreened. All electrons are taken to have one mean free path λ, which isn't calculated. Correlations that make electrons heavier are left out.", "These are the figures of the magnetic order that is given, and can change much with that order.", "The remaining notes are on the crystal's structure and ground state.", "r²SCAN can give a metal moments that are too large, or that the real one lacks, and can choose the wrong order."], "structure": {"cell": {"a": 4.229, "c": 5.969}, "sites": [["Ti", "1a", 0, 0, 0], ["Ni", "1d", 0.5, 0.5, 0.5], ["Rh", "4i", 0, 0.5, 0.2549], ["Zn", "1b", 0, 0, 0.5], ["Zn", "1c", 0.5, 0.5, 0]], "relaxed_in": "r²SCAN", "starting_structure": "a calculated one from the Open Quantum Materials Database"}, "values": {"plasma_frequency_eV": 2.99, "rms_fermi_velocity_1e5_m_per_s": 4.58, "resistivity_times_mean_free_path_1e-16_ohm_m2": 28.0, "lowest_plasma_frequency_eV": 2.55, "highest_plasma_frequency_eV": 3.18, "resistivity_times_mean_free_path_along_best_axis_1e-16_ohm_m2": 24.7, "resistivity_times_mean_free_path_along_worst_axis_1e-16_ohm_m2": 38.2, "spin_polarisation_of_current_percent": 44}, "ground_state": {"method": "r²SCAN", "program": "dft", "energy_above_hull_meV_per_atom": 30, "magnetic_order": "ferromagnetic"}, "notes_on_the_results": {"notes": ["The plasma frequency is 3.18 eV in the ab plane and 2.55 along c, with a root mean square of 2.99.", "The resistivity times λ is 24.7 × 10⁻¹⁶ Ω m² in the ab plane and 38.2 along c, with a harmonic mean of 28.0.", "The mean plasma frequency is 2.54 eV for the majority spin and 1.57 eV for the minority spin, which add in squares. In these sums the two spins have 0.14 and 0.08 states per eV and atom, with root-mean-square velocities of 4.85 and 4.06 × 10⁵ m/s. With one relaxation time, the current's spin polarisation is 44%, in favour of the majority spin."]}, "run_times": {"this_property": ["r²SCAN single point with band energies, 5 runs (8 atoms, 810 k-points, spin-polarised): from 11 s (bands at 75 k-points) to 20 s (bands at 450 k-points) on 16 vCPUs (AMD EPYC), summing to 83 s.", "BoltzTraP2, band interpolation and Boltzmann transport, 3 runs (8 atoms): from 14 s (14 bands, 75 irreducible k-points) to 25 s (13 bands, 189 irreducible k-points) on 4 vCPUs (Intel Xeon), summing to 53 s.", "Together these used 26 vCPU-minutes."]}}